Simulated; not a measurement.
{"subject": "Diffusion of one Cl adatom on monolayer MoSe₂", "series": ["Adatoms on monolayer MoSe₂, in which the adatom changes", "Cl adatoms on free-standing monolayers, in which the monolayer changes"], "substrate": "The cell has Mo₁₆Se₃₂ and one adatom, in 13.22 × 13.22 Å at 60°, and is 18.8 Å high. The sheet is free-standing, with no atom held, and its unstrained r²SCAN+rVV10 lattice constant is 3.304 Å. The clean slab was relaxed in each semilocal method, also from one random shake, which found nothing lower by over 0.02 eV.", "method": {"r²SCAN+rVV10": "Plane-wave PAW in the DFT code, with a cutoff of 450 eV (the middle of a smooth one), 2 × 2 k-points centred on Γ, Gaussian smearing of 0.01 eV extrapolated to zero, and a dipole correction. Spin is collinear, with a free moment. Each site and saddle is converged to 0.03 eV/Å on DFT's own forces, and each saddle's DFT curvature along its path is negative or nearly zero, unless a doubt says otherwise. Forces had an SCF tolerance of 1e-6 eV an atom, which is looser than the default. Each energy had the default, and the program's search for lower electronic states.", "rev-vdW-DF2": "Converged in the same way at its own lattice constant (-0.0%), with a cutoff of 420 eV. Its points began at r²SCAN+rVV10's, and it had no search of its own for other sites or paths.", "PBEsol": "Converged in the same way at its own lattice constant (-1.1%), with a cutoff of 420 eV. Its points began at r²SCAN+rVV10's, and it had no search of its own for other sites or paths.", "HSE06+D3(BJ)": "Single points on r²SCAN+rVV10's structures, at 420 eV, with the search for lower electronic states. D3 has its published weights, under which its coefficients can jump along a path, so the barriers are HSE06's without it. Only each route's highest saddle was repeated.", "search": "The learned potential PET-MAD-S v1.6.0, corrected to this case's 15 r²SCAN+rVV10 points, proposed the structures. From 7 unlike places it found 1 site and traced 2 paths between sites. Exchange with the surface's atoms isn't covered. Every energy here is DFT's, but which sites a saddle joins, and the stability of each point in other directions, rest on that corrected potential.", "left_out": "The energies have no zero-point or thermal part, and no spin–orbit coupling. The cell is neutral, and the surface has no defects but those named."}, "known_errors": ["Against 87 measured barriers on flat faces, mostly of metals, r²SCAN+rVV10's median error is 26% (0.08 eV), more often too high than too low, which misses our mark of 20%. Between cases that share an adatom or a substrate and differ by over 0.1 eV, it has the right order in 169 of 186 pairs, with a mean error of 47% of the mean difference. The measurements have errors too, and those of different laboratories sometimes differ severalfold. Only 9 of them aren't on metals (Ge(001), Si(001), TiO2(110), graphene), and there the median error is 31% (0.09 eV), or 26% in PBEsol.", "Against 26 measured adsorption energies of metal atoms, nearly all on metals, r²SCAN+rVV10's median error is 26% (0.53 eV; always guessing the measured median gives 15%), and it binds too strongly in 21. That misses our mark of 10%.", "A harder search from other starts, begun on another potential, was made for 10 random cases of this sort. It changed 1 of 8 barriers by over 0.03 eV (+0.03 eV), and 1 more had a value in only one of the searches. Rearranged structures are only met by chance, and it met one over 0.1 eV below the usual search's lowest in none of those cases. In one its lowest site was 0.4 eV (15%) higher.", "In 5 random cases on sheets, a wider cell changed barriers by a mean of 0.01 eV (2% of their mean size) and at most 0.02 eV, and adsorption energies by a mean of 0.03 eV (1% of their mean size) and at most 0.08 eV. In 1 case the larger cell gave no barrier."], "meanings": "An adsorption energy is from the clean slab and the free atom, and is negative where the atom binds. A barrier for hopping is the highest saddle on the lowest route that was found from the adatom's lowest site to a copy of it, less that site's energy. A structure counts as rearranged, and not as a site, if an atom of the slab has left its place, or if the adatom lies over 2 Å below where it would touch the slab from above (by covalent radii).", "energies_eV": {"barrier for hopping, in the easiest direction": {"r²SCAN+rVV10": 0.207, "rev-vdW-DF2": 0.118, "PBEsol": 0.115, "HSE06": 0.301}, "adsorption energy": {"r²SCAN+rVV10": -1.012, "rev-vdW-DF2": -1.15, "PBEsol": -1.2, "HSE06+D3(BJ)": -0.988}}, "agreement_between_methods": ["The barrier for hopping spans 0.186 eV among these 4 methods, or 100% of their mean size.", "The adsorption energy spans 0.212 eV among these 4 methods, or 19% of their mean size.", "They agree on the sign of each energy that more than one of them gives."], "rates_per_second": {"about": "At 25, 100, 250 and 400 °C, for crossing one copy of that saddle from the site that its barrier counts from, by transition-state theory with no tunnelling or recrossing. Every method takes r²SCAN+rVV10's prefactors, which treat the adatom alone, on a held slab, as a quantum harmonic oscillator. The prefactors haven't been checked against measurements, and an error of 0.1 eV in a barrier changes a rate 49-fold at 25 °C and 5.6-fold at 400 °C.", "hopping, in the easiest direction": {"prefactor": "8.2e11, 8.1e11, 8.1e11, 8.1e11 (from vibrations of 0.9, 0.9 and 5.2 THz at the site, and 1.4 and 3.6 THz across the saddle)", "note": "The barrier is under 3 kT from 250 °C in rev-vdW-DF2 and PBEsol. The motion is then no longer by separate hops, and the rate is only a scale.", "r²SCAN+rVV10": "2.6e8, 1.3e9, 8.2e9, 2.3e10", "rev-vdW-DF2": "8.3e9, 2.1e10, 5.9e10, 1.1e11", "PBEsol": "9.3e9, 2.3e10, 6.3e10, 1.1e11", "HSE06": "6.7e6, 7.0e7, 1.0e9, 4.5e9", "fastest_over_slowest": "1.4e3, 3.3e2, 62, 25"}}, "routes_in_r²SCAN+rVV10": {"barrier for hopping, in the easiest direction": "Routes of this height span the whole plane. On the corrected potential one of them has 2 moves, of 0.9 and 2.4 Å, and advances by (1.6, -2.9) Å."}, "sites_and_saddles_in_r²SCAN+rVV10": {"lowest site": {"place": "0.6 Å from the site above Se", "nearest_neighbours_A": "1 Se at 2.52", "height_over_the_clean_slab's_outermost_atom_A": 2.4, "most_displaced_atom_of_the_slab": "Se, by 0.06 Å", "adatom's_Bader_charge_e": -0.39, "adatom's_Hirshfeld_moment_muB": 0.44, "cell's_moment_muB": 1.0, "highest_filled_and_lowest_empty_level_at_the_sampled_k_points_from_the_vacuum_eV": {"r²SCAN+rVV10": [-6.02, -5.38], "HSE06+D3(BJ)": [-6.26, -5.11]}, "atoms_around_the_adatom_A": "Cl 0.00 0.00 0.00; Se -0.01 0.55 -2.46; Se 1.65 -2.31 -2.40; Se -1.67 -2.31 -2.40; Se 3.30 0.56 -2.40; Se -3.32 0.56 -2.40"}, "saddle of the hop": {"energy_over_the_lowest_site_eV": 0.207, "place": "0.2 Å from a hexagon's centre", "nearest_neighbours_A": "2 Se at 3.02, 1 Se at 3.24", "height_over_the_clean_slab's_outermost_atom_A": 2.42, "most_displaced_atom_of_the_slab": "Se, by 0.02 Å", "adatom's_Bader_charge_e": -0.45, "adatom's_Hirshfeld_moment_muB": 0.37, "cell's_moment_muB": 1.0, "highest_filled_and_lowest_empty_level_at_the_sampled_k_points_from_the_vacuum_eV": {"r²SCAN+rVV10": [-6.34, -6.13], "HSE06+D3(BJ)": [-6.43, -6.0]}, "adatom's_rough_share_of_the_motion_along_the_path": 0.95, "atoms_around_the_adatom_A": "Cl 0.00 0.00 0.00; Se 1.44 -1.06 -2.43; Se -0.20 1.78 -2.43; Se -1.86 -1.07 -2.42; Se 3.09 1.79 -2.42; Mo 1.44 0.83 -4.08"}}, "clean_surface": {"band_edges_on_a_Γ_centred_3x3_mesh_from_the_vacuum_eV": {"r²SCAN+rVV10": [-5.58, -4.01], "HSE06+D3(BJ)": [-5.72, -3.81]}, "the_same_at_the_k_points_of_the_adatom's_runs,_which_can_miss_the_edges": {"r²SCAN+rVV10": [-5.69, -3.86], "HSE06+D3(BJ)": [-5.86, -3.64]}}, "free_atom": {"moment_muB": {"r²SCAN+rVV10": 1.0, "rev-vdW-DF2": 1.0, "PBEsol": 1.0, "HSE06+D3(BJ)": 1.0}}, "run_times": ["r²SCAN+rVV10 scan of a sheet's lattice constant in the DFT code (3 atoms): 17 s on 8 vCPUs (AMD EPYC).", "r²SCAN+rVV10 relaxation of a clean slab (48 atoms): 177 s on 16 vCPUs (AMD EPYC).", "search for sites and paths on the learned potential PET-MAD-S v1.6.0 (49 atoms): 36 s on 8 vCPUs (AMD EPYC).", "r²SCAN+rVV10 single points that steer the search in the DFT code, 5 runs (49 atoms): 8 to 14 s each on one H100.", "search for sites and paths on the learned potential PET-MAD-S v1.6.0, corrected to the DFT points so far, 3 runs (49 atoms): 51 to 111 s each on 8 vCPUs (AMD EPYC, Intel Xeon).", "r²SCAN+rVV10 points that settle a minimum, and its search for lower states, in the DFT code (49 atoms): 28 s on one H100.", "r²SCAN+rVV10 points that settle a saddle, and its search for lower states, in the DFT code (49 atoms): 36 s on one H100.", "r²SCAN+rVV10 single point of a clean slab, with the search for lower states, in the DFT code (48 atoms): 176 s on 16 vCPUs (AMD EPYC).", "r²SCAN+rVV10 states of a free atom in the DFT code (1 atoms): 175 s on 8 vCPUs (AMD EPYC).", "r²SCAN+rVV10 single point of a clean slab, for its band edges, in the DFT code (48 atoms): 9 s on one H200.", "r²SCAN+rVV10 single points for the adatom's vibrations in the DFT code, 2 runs (49 atoms): 22 s each on one H100.", "rev-vdW-DF2 scan of a sheet's lattice constant in the DFT code (3 atoms): 22 s on 8 vCPUs (AMD EPYC).", "rev-vdW-DF2 relaxation of a clean slab, 2 runs (48 atoms): 13 to 74 s each on 16 vCPUs (AMD EPYC).", "rev-vdW-DF2 single point of a clean slab, with the search for lower states, in the DFT code (48 atoms): 49 s on 16 vCPUs (AMD EPYC).", "rev-vdW-DF2 states of a free atom in the DFT code (1 atoms): 169 s on 8 vCPUs (AMD EPYC 9755).", "rev-vdW-DF2 points that settle a minimum, and its search for lower states, in the DFT code (49 atoms): 30 s on one H100.", "rev-vdW-DF2 points that settle a saddle, and its search for lower states, in the DFT code (49 atoms): 28 s on one H100.", "PBEsol scan of a sheet's lattice constant in the DFT code (3 atoms): 14 s on 8 vCPUs (AMD EPYC).", "PBEsol relaxation of a clean slab, 2 runs (48 atoms): 9 to 67 s each on 16 vCPUs (AMD EPYC).", "PBEsol single point of a clean slab, with the search for lower states, in the DFT code (48 atoms): 39 s on 16 vCPUs (AMD EPYC).", "PBEsol states of a free atom in the DFT code (1 atoms): 29 s on 8 vCPUs (AMD EPYC).", "PBEsol points that settle a minimum, and its search for lower states, in the DFT code (49 atoms): 28 s on one H100.", "PBEsol points that settle a saddle, and its search for lower states, in the DFT code (49 atoms): 47 s on one H100.", "HSE06+D3(BJ) single point of a clean slab, with the search for lower states, in the DFT code (48 atoms): 41 s on one H200.", "HSE06+D3(BJ) states of a free atom in the DFT code (1 atoms): 88 s on 8 vCPUs (AMD EPYC 9755).", "HSE06+D3(BJ) single point of a clean slab, for its band edges, in the DFT code (48 atoms): 15 s on one H200.", "HSE06+D3(BJ) single points, with the search for lower states, in the DFT code (49 atoms): 60 s on one H100."]}